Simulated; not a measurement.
{"formula": "CaAg6Ge2", "space_group": "P4/mmm", "property": "electric field gradients and quadrupole couplings", "method": {"name": "r²SCAN", "program": "dft", "known_error": "In our tests on 74 crystals, 83 quadrupole couplings of various elements lay typically 10% from the measured ones, and within 25% four times in five, though small ones can be far off."}, "notes": ["The gradients are for atoms at rest. Vzz is the tensor's principal value of largest size. A coupling is the size of eQVzz/h, for the isotope's tabulated quadrupole moment Q (Stone, IAEA, INDC(NDS)-0833, 2021). A site's number counts its element's sites in the structure's order."], "caution": "Some of these results are doubtful; see the notes after them.", "structure": {"cell": {"a": 4.302, "c": 9.277}, "sites": [["Ca", "1a", 0, 0, 0], ["Ag", "1b", 0, 0, 0.5], ["Ag", "1d", 0.5, 0.5, 0.5], ["Ag", "4i", 0, 0.5, 0.2924], ["Ge", "2h", 0.5, 0.5, 0.1297]], "relaxed_in": "r²SCAN", "starting_structure": "a calculated one from the Alexandria database"}, "values": {"sites": {"Ca": {"Vzz_1e21_V_per_m2": 0.62, "asymmetry": 0.0, "Vzz_axis": "along c", "isotope": "43Ca", "quadrupole_coupling_size_MHz": 0.609, "highest_NQR_line_MHz": 0.131}, "Ag1": {"Vzz_1e21_V_per_m2": 3.13, "asymmetry": 0.0}, "Ag2": {"Vzz_1e21_V_per_m2": 3.73, "asymmetry": 0.0}, "Ag3": {"Vzz_1e21_V_per_m2": 3.96, "asymmetry": 0.33}, "Ge": {"Vzz_1e21_V_per_m2": 5.49, "asymmetry": 0.0, "isotope": "73Ge", "quadrupole_coupling_size_MHz": 26.0, "highest_NQR_line_MHz": 4.34}}}, "ground_state": {"method": "r²SCAN", "program": "dft", "energy_above_hull_meV_per_atom": 34, "magnetic_order": "none"}, "notes_on_the_results": {"notes": ["At Ag1, Ag2, Ag3 and Ge, a coarser mesh of k-points may change the gradient by up to a quarter, or by 0.04 × 10²¹ V/m² where it is small."]}, "run_times": {"this_property": ["r²SCAN single point with electric field gradients (9 atoms, 2,352 k-points): 18 s on 16 vCPUs (Intel Xeon).", "r²SCAN single point with electric field gradients (9 atoms, 1,152 k-points): 35 s on 4 vCPUs (AMD EPYC).", "Together these used 7.1 vCPU-minutes."]}}